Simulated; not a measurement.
{"material": "amorphous SnO₂ on 4H-SiC", "family": "amorphous insulators on GaN and silicon carbide", "design": {"channel": "4H-SiC", "host": "Sn", "guest": null, "share": 0.4, "nitrogen": 0}, "what": "one periodic stack of amorphous SnO₂ and 4H-SiC(0001), with two interfaces", "formula": "Sn34C120H24O80Si120", "method": "Quenched from the melt with the learned potential PET-MAD, and partly relaxed in r²SCAN with the channel's inner planes held. The barriers use this stack's line-up, HSE06 edges for the channel, and dielectric-dependent PBE0 edges for the vibrating glass. The channel is two mirrored halves, whose backs are capped with hydrogen and face each other across a gap.", "check_against_measurements": {"summary": "Barriers for holes were compared with 18 photoemission values from three groups, mostly of simple oxides on GaN. A change of insulator within one group's values was 0.63 eV off, against 1.03 eV for predicting no change, but among the metal oxides alone it was hardly better than predicting no change. Barriers for electrons failed the same check (1.6 eV off, no better than no change), and oxynitrides, the interface's own dipole and the other properties are unchecked.", "properties": {"barrier for holes": {"bar": "missed, with an error in a change of 0.63 eV, where 0.5 was allowed and predicting no change gives 1.03", "least_change_taken_as_resolved": "0.65 eV"}}, "failed": {"barrier for electrons": "an error in a change of 1.63 eV, against a bar of 0.50 and 1.60 for predicting no change"}}, "known_limit": "Against 12 measured cases on GaN and SiC, ten of this method's conduction edges were within about 0.8 eV, as often high as low. MgO's was about 3 eV too low, and that of an oxide of Al and Ti 1.5 eV too high. So a change in the barrier for electrons between insulators was no better than predicting none.", "caveats": ["By our own rule, a cell is partly crystallised if its cations' strongest Bragg peak is over half a perfect crystal's. Glassy ones have 0.15 to 0.4 of it, and some lie between.", "The hybrid's gaps of these glasses can miss those of real films by about 2 eV either way. Silica's is 9.9 eV against a measured 8.9 (Afanas'ev and Stesmans, 2000), and MgO's barriers on GaN are 2.3 eV for holes and 0.1 for electrons, against a measured 1.2 and 2.8 (Supardan and colleagues, 2019)."], "quench_ps": 13.8, "partly_crystallised": false, "strongest_bragg_peak_of_the_cations": 0.247, "barriers_ev": {"electrons": -2.772, "holes": 2.523}, "r2scan_gap_at_one_k_point_ev": 0.194, "largest_force_left_ev_angstrom": 0.253, "structure_from_learned_potential": {"lattice_angstrom": [[9.228, 5.328, 0.0], [-9.228, 5.328, 0.0], [0.0, 0.0, 46.0]], "sites_fractional": [["Si", 0.9944, 0.4998, 0.5946], ["Si", 0.1611, 0.8314, 0.5957], ["Si", 0.9976, 0.0008, 0.5952], ["Si", 0.1631, 0.3344, 0.5957], ["Si", 0.3277, 0.668, 0.5976], ["Si", 0.3311, 0.1694, 0.5964], ["Si", 0.494, 0.4992, 0.5941], ["Si", 0.6629, 0.83, 0.5976], ["Si", 0.4992, 0.011, 0.5997], ["Si", 0.6652, 0.3366, 0.5949], ["Si", 0.8281, 0.6651, 0.5943], ["Si", 0.8308, 0.1692, 0.5972], ["C", 0.1637, 0.6673, 0.5818], ["C", 0.3293, 0.0011, 0.5834], ["C", 0.1648, 0.1675, 0.5821], ["C", 0.3283, 0.5024, 0.5819], ["C", 0.497, 0.8376, 0.585], ["C", 0.4955, 0.332, 0.5814], ["C", 0.6629, 0.6658, 0.5811], ["C", 0.8301, 0.0002, 0.5831], ["C", 0.6653, 0.1687, 0.5824], ["C", 0.8304, 0.5015, 0.5808], ["C", 0.996, 0.8333, 0.5817], ["C", 0.9968, 0.3335, 0.5819], ["Si", 0.1667, 0.6668, 0.5412], ["Si", 0.3332, 0.0003, 0.5419], ["Si", 0.1667, 0.1669, 0.5411], ["Si", 0.3322, 0.5009, 0.5412], ["Si", 0.4994, 0.8346, 0.5427], ["Si", 0.4989, 0.3325, 0.5409], ["Si", 0.666, 0.6667, 0.5408], ["Si", 0.8323, 0.9999, 0.5418], ["Si", 0.6662, 0.1663, 0.5417], ["Si", 0.8327, 0.5, 0.5406], ["Si", 0.9994, 0.8333, 0.5409], ["Si", 0.9992, 0.333, 0.5412], ["C", 0.1667, 0.5, 0.5274], ["C", 0.3333, 0.8333, 0.5274], ["C", 0.1667, 1.0, 0.5274], ["C", 0.3333, 0.3333, 0.5274], ["C", 0.5, 0.6667, 0.5274], ["C", 0.5, 0.1667, 0.5274], ["C", 0.6667, 0.5, 0.5274], ["C", 0.8333, 0.8333, 0.5274], ["C", 0.6667, 1.0, 0.5274], ["C", 0.8333, 0.3333, 0.5274], ["C", 0.0, 0.6667, 0.5274], ["C", 0.0, 0.1667, 0.5274], ["Si", 0.1667, 0.5, 0.4863], ["Si", 0.3333, 0.8333, 0.4863], ["Si", 0.1667, 1.0, 0.4863], ["Si", 0.3333, 0.3333, 0.4863], ["Si", 0.5, 0.6667, 0.4863], ["Si", 0.5, 0.1667, 0.4863], ["Si", 0.6667, 0.5, 0.4863], ["Si", 0.8333, 0.8333, 0.4863], ["Si", 0.6667, 1.0, 0.4863], ["Si", 0.8333, 0.3333, 0.4863], ["Si", 0.0, 0.6667, 0.4863], ["Si", 0.0, 0.1667, 0.4863], ["C", 0.1667, 0.6667, 0.4726], ["C", 0.3333, 0.0, 0.4726], ["C", 0.1667, 0.1667, 0.4726], ["C", 0.3333, 0.5, 0.4726], ["C", 0.5, 0.8333, 0.4726], ["C", 0.5, 0.3333, 0.4726], ["C", 0.6667, 0.6667, 0.4726], ["C", 0.8333, 0.0, 0.4726], ["C", 0.6667, 0.1667, 0.4726], ["C", 0.8333, 0.5, 0.4726], ["C", 0.0, 0.8333, 0.4726], ["C", 0.0, 0.3333, 0.4726], ["Si", 0.1667, 0.6667, 0.4315], ["Si", 0.3333, 0.0, 0.4315], ["Si", 0.1667, 0.1667, 0.4315], ["Si", 0.3333, 0.5, 0.4315], ["Si", 0.5, 0.8333, 0.4315], ["Si", 0.5, 0.3333, 0.4315], ["Si", 0.6667, 0.6667, 0.4315], ["Si", 0.8333, 0.0, 0.4315], ["Si", 0.6667, 0.1667, 0.4315], ["Si", 0.8333, 0.5, 0.4315], ["Si", 0.0, 0.8333, 0.4315], ["Si", 0.0, 0.3333, 0.4315], ["C", 1.0, 0.5, 0.418], ["C", 0.1667, 0.8333, 0.418], ["C", 0.0, 0.0, 0.418], ["C", 0.1667, 0.3333, 0.418], ["C", 0.3333, 0.6667, 0.418], ["C", 0.3333, 0.1667, 0.418], ["C", 0.5, 0.5, 0.418], ["C", 0.6667, 0.8333, 0.418], ["C", 0.5, 1.0, 0.418], ["C", 0.6667, 0.3333, 0.418], ["C", 0.8333, 0.6667, 0.418], ["C", 0.8333, 0.1667, 0.418], ["Si", 1.0, 0.5, 0.3768], ["Si", 0.1667, 0.8333, 0.3768], ["Si", 0.0, 0.0, 0.3768], ["Si", 0.1667, 0.3333, 0.3768], ["Si", 0.3333, 0.6667, 0.3768], ["Si", 0.3333, 0.1667, 0.3768], ["Si", 0.5, 0.5, 0.3768], ["Si", 0.6667, 0.8333, 0.3768], ["Si", 0.5, 1.0, 0.3768], ["Si", 0.6667, 0.3333, 0.3768], ["Si", 0.8333, 0.6667, 0.3768], ["Si", 0.8333, 0.1667, 0.3768], ["C", 0.1667, 0.6667, 0.3631], ["C", 0.3333, 0.0, 0.3631], ["C", 0.1667, 0.1667, 0.3631], ["C", 0.3333, 0.5, 0.3631], ["C", 0.5, 0.8333, 0.3631], ["C", 0.5, 0.3333, 0.3631], ["C", 0.6667, 0.6667, 0.3631], ["C", 0.8333, 0.0, 0.3631], ["C", 0.6667, 0.1667, 0.3631], ["C", 0.8333, 0.5, 0.3631], ["C", 0.0, 0.8333, 0.3631], ["C", 0.0, 0.3333, 0.3631], ["H", 0.1667, 0.6667, 0.3398], ["H", 0.3333, 0.0, 0.3398], ["H", 0.1667, 0.1667, 0.3398], ["H", 0.3333, 0.5, 0.3398], ["H", 0.5, 0.8333, 0.3398], ["H", 0.5, 0.3333, 0.3398], ["H", 0.6667, 0.6667, 0.3398], ["H", 0.8333, 0.0, 0.3398], ["H", 0.6667, 0.1667, 0.3398], ["H", 0.8333, 0.5, 0.3398], ["H", 0.0, 0.8333, 0.3398], ["H", 0.0, 0.3333, 0.3398], ["Si", 0.0013, 0.4996, 0.9989], ["Si", 0.1689, 0.8333, 0.9988], ["Si", 0.0071, 0.0061, 0.9983], ["Si", 0.1712, 0.3357, 0.0002], ["Si", 0.3348, 0.6699, 0.0006], ["Si", 0.337, 0.1731, 0.0018], ["Si", 0.5025, 0.5035, 0.0014], ["Si", 0.6677, 0.8379, 0.9995], ["Si", 0.4996, 0.0042, 0.0008], ["Si", 0.6695, 0.3356, 0.0004], ["Si", 0.8307, 0.668, 0.9972], ["Si", 0.8349, 0.1683, 0.9994], ["C", 0.1667, 0.667, 0.0135], ["C", 0.3329, 0.0022, 0.0138], ["C", 0.1693, 0.1699, 0.0145], ["C", 0.3347, 0.5032, 0.0144], ["C", 0.5006, 0.8372, 0.0139], ["C", 0.5046, 0.3372, 0.0148], ["C", 0.6688, 0.6716, 0.0136], ["C", 0.8374, 0.003, 0.0128], ["C", 0.6688, 0.1684, 0.0141], ["C", 0.8356, 0.5034, 0.0128], ["C", 0.0009, 0.8345, 0.0117], ["C", 0.0016, 0.3335, 0.0132], ["Si", 0.1662, 0.6666, 0.0544], ["Si", 0.3329, 0.9999, 0.0547], ["Si", 0.1666, 0.1669, 0.0549], ["Si", 0.3333, 0.5005, 0.0549], ["Si", 0.5002, 0.8339, 0.0547], ["Si", 0.5011, 0.334, 0.0551], ["Si", 0.6677, 0.6679, 0.0544], ["Si", 0.8343, 0.0006, 0.0541], ["Si", 0.6672, 0.1669, 0.0547], ["Si", 0.8339, 0.5011, 0.054], ["Si", 0.9998, 0.8332, 0.0535], ["Si", 0.0, 0.3331, 0.0543], ["C", 0.1667, 0.5, 0.0683], ["C", 0.3333, 0.8333, 0.0683], ["C", 0.1667, 1.0, 0.0683], ["C", 0.3333, 0.3333, 0.0683], ["C", 0.5, 0.6667, 0.0683], ["C", 0.5, 0.1667, 0.0683], ["C", 0.6667, 0.5, 0.0683], ["C", 0.8333, 0.8333, 0.0683], ["C", 0.6667, 1.0, 0.0683], ["C", 0.8333, 0.3333, 0.0683], ["C", 0.0, 0.6667, 0.0683], ["C", 0.0, 0.1667, 0.0683], ["Si", 0.1667, 0.5, 0.1095], ["Si", 0.3333, 0.8333, 0.1095], ["Si", 0.1667, 1.0, 0.1095], ["Si", 0.3333, 0.3333, 0.1095], ["Si", 0.5, 0.6667, 0.1095], ["Si", 0.5, 0.1667, 0.1095], ["Si", 0.6667, 0.5, 0.1095], ["Si", 0.8333, 0.8333, 0.1095], ["Si", 0.6667, 1.0, 0.1095], ["Si", 0.8333, 0.3333, 0.1095], ["Si", 0.0, 0.6667, 0.1095], ["Si", 0.0, 0.1667, 0.1095], ["C", 0.1667, 0.6667, 0.1232], ["C", 0.3333, 0.0, 0.1232], ["C", 0.1667, 0.1667, 0.1232], ["C", 0.3333, 0.5, 0.1232], ["C", 0.5, 0.8333, 0.1232], ["C", 0.5, 0.3333, 0.1232], ["C", 0.6667, 0.6667, 0.1232], ["C", 0.8333, 0.0, 0.1232], ["C", 0.6667, 0.1667, 0.1232], ["C", 0.8333, 0.5, 0.1232], ["C", 0.0, 0.8333, 0.1232], ["C", 0.0, 0.3333, 0.1232], ["Si", 0.1667, 0.6667, 0.1642], ["Si", 0.3333, 0.0, 0.1642], ["Si", 0.1667, 0.1667, 0.1642], ["Si", 0.3333, 0.5, 0.1642], ["Si", 0.5, 0.8333, 0.1642], ["Si", 0.5, 0.3333, 0.1642], ["Si", 0.6667, 0.6667, 0.1642], ["Si", 0.8333, 0.0, 0.1642], ["Si", 0.6667, 0.1667, 0.1642], ["Si", 0.8333, 0.5, 0.1642], ["Si", 0.0, 0.8333, 0.1642], ["Si", 0.0, 0.3333, 0.1642], ["C", 1.0, 0.5, 0.1778], ["C", 0.1667, 0.8333, 0.1778], ["C", 0.0, 0.0, 0.1778], ["C", 0.1667, 0.3333, 0.1778], ["C", 0.3333, 0.6667, 0.1778], ["C", 0.3333, 0.1667, 0.1778], ["C", 0.5, 0.5, 0.1778], ["C", 0.6667, 0.8333, 0.1778], ["C", 0.5, 1.0, 0.1778], ["C", 0.6667, 0.3333, 0.1778], ["C", 0.8333, 0.6667, 0.1778], ["C", 0.8333, 0.1667, 0.1778], ["Si", 1.0, 0.5, 0.2189], ["Si", 0.1667, 0.8333, 0.2189], ["Si", 0.0, 0.0, 0.2189], ["Si", 0.1667, 0.3333, 0.2189], ["Si", 0.3333, 0.6667, 0.2189], ["Si", 0.3333, 0.1667, 0.2189], ["Si", 0.5, 0.5, 0.2189], ["Si", 0.6667, 0.8333, 0.2189], ["Si", 0.5, 1.0, 0.2189], ["Si", 0.6667, 0.3333, 0.2189], ["Si", 0.8333, 0.6667, 0.2189], ["Si", 0.8333, 0.1667, 0.2189], ["C", 0.1667, 0.6667, 0.2327], ["C", 0.3333, 0.0, 0.2327], ["C", 0.1667, 0.1667, 0.2327], ["C", 0.3333, 0.5, 0.2327], ["C", 0.5, 0.8333, 0.2327], ["C", 0.5, 0.3333, 0.2327], ["C", 0.6667, 0.6667, 0.2327], ["C", 0.8333, 0.0, 0.2327], ["C", 0.6667, 0.1667, 0.2327], ["C", 0.8333, 0.5, 0.2327], ["C", 0.0, 0.8333, 0.2327], ["C", 0.0, 0.3333, 0.2327], ["H", 0.1667, 0.6667, 0.2559], ["H", 0.3333, 0.0, 0.2559], ["H", 0.1667, 0.1667, 0.2559], ["H", 0.3333, 0.5, 0.2559], ["H", 0.5, 0.8333, 0.2559], ["H", 0.5, 0.3333, 0.2559], ["H", 0.6667, 0.6667, 0.2559], ["H", 0.8333, 0.0, 0.2559], ["H", 0.6667, 0.1667, 0.2559], ["H", 0.8333, 0.5, 0.2559], ["H", 0.0, 0.8333, 0.2559], ["H", 0.0, 0.3333, 0.2559], ["O", 0.0037, 0.4895, 0.9638], ["Sn", 0.3878, 0.2803, 0.8022], ["Sn", 0.2382, 0.5296, 0.7737], ["O", 0.1886, 0.338, 0.9648], ["Sn", 0.1747, 0.4338, 0.8828], ["O", 0.4567, 0.3176, 0.7373], ["Sn", 0.7087, 0.5675, 0.9254], ["O", 0.8365, 0.5219, 0.7348], ["O", 0.0603, 0.4344, 0.6818], ["O", 0.6859, 0.706, 0.8092], ["O", 0.3693, 0.6879, 0.7998], ["O", 0.0748, 0.7216, 0.6828], ["O", 0.9184, 0.948, 0.8551], ["Sn", 0.6315, 0.6322, 0.6554], ["O", 0.6793, 0.226, 0.6852], ["O", 0.6255, 0.6291, 0.7366], ["O", 0.6702, 0.3553, 0.6295], ["O", 0.4568, 0.8569, 0.9142], ["Sn", 0.9959, 0.8384, 0.8856], ["O", 0.5986, 0.8207, 0.8457], ["O", 0.0719, 0.2206, 0.7531], ["Sn", 0.5518, 0.0254, 0.7109], ["O", 0.9705, 0.2883, 0.9057], ["Sn", 0.1854, 0.1464, 0.9349], ["O", 0.6193, 0.9214, 0.7418], ["O", 0.3786, 0.5863, 0.8656], ["O", 0.573, 0.433, 0.6789], ["O", 0.8246, 0.6681, 0.6305], ["O", 0.0033, 0.1583, 0.6834], ["Sn", 0.6519, 0.3581, 0.7445], ["O", 0.3193, 0.4226, 0.7983], ["O", 0.7918, 0.1199, 0.8499], ["Sn", 0.714, 0.5263, 0.8143], ["O", 0.2566, 0.3382, 0.9114], ["O", 0.2282, 0.5721, 0.9163], ["O", 0.132, 0.5862, 0.7461], ["O", 0.141, 0.8135, 0.6312], ["O", 0.983, 0.9518, 0.7969], ["O", 0.2563, 0.0975, 0.7772], ["Sn", 0.4689, 0.6145, 0.8249], ["O", 0.1268, 0.9966, 0.6804], ["O", 0.4128, 0.098, 0.6934], ["Sn", 0.645, 0.9916, 0.9394], ["O", 0.5347, 0.3817, 0.9168], ["O", 0.6641, 0.1714, 0.9193], ["O", 0.8338, 0.4509, 0.8341], ["O", 0.5157, 0.6596, 0.6874], ["O", 0.8247, 0.1682, 0.9631], ["O", 0.901, 0.6384, 0.7934], ["Sn", 0.1373, 0.6074, 0.6569], ["O", 0.8243, 0.1024, 0.7957], ["Sn", 0.111, 0.3357, 0.7137], ["Sn", 0.528, 0.2318, 0.6588], ["Sn", 0.9822, 0.8224, 0.6565], ["O", 0.18, 0.8314, 0.9636], ["Sn", 0.3536, 0.5082, 0.9406], ["O", 0.2951, 0.4808, 0.7353], ["O", 0.8714, 0.9551, 0.7382], ["O", 0.3123, 0.6643, 0.6333], ["O", 0.3102, 0.0715, 0.9176], ["O", 0.5013, 0.5034, 0.9665], ["O", 0.6649, 0.8098, 0.6321], ["O", 0.5984, 0.3546, 0.7879], ["Sn", 0.1673, 0.1849, 0.6577], ["O", 0.7884, 0.7117, 0.8926], ["O", 0.3362, 0.6693, 0.9648], ["O", 0.0591, 0.8003, 0.8456], ["Sn", 0.5516, 0.7669, 0.8877], ["Sn", 0.4629, 0.4748, 0.7123], ["O", 0.8445, 0.4969, 0.9137], ["Sn", 0.8097, 0.1061, 0.7522], ["Sn", 0.502, 0.2027, 0.9349], ["Sn", 0.0646, 0.0314, 0.7565], ["O", 0.074, 0.5055, 0.8554], ["O", 0.3475, 0.1919, 0.9666], ["Sn", 0.0094, 0.6645, 0.7563], ["O", 0.2742, 0.3235, 0.6911], ["O", 0.8333, 0.1705, 0.632], ["Sn", 0.8424, 0.1947, 0.6742], ["O", 0.0265, 0.0265, 0.9634], ["O", 0.6635, 0.8505, 0.9645], ["O", 0.122, 0.771, 0.9012], ["O", 0.3332, 0.1824, 0.6335], ["O", 0.6384, 0.1657, 0.7465], ["O", 0.8068, 0.7685, 0.6816], ["O", 0.6944, 0.9851, 0.6888], ["Sn", 0.9311, 0.3074, 0.8314], ["O", 0.0782, 0.2631, 0.8547], ["O", 0.4975, 0.0129, 0.965], ["Sn", 0.2267, 0.9107, 0.7026], ["Sn", 0.0454, 0.6232, 0.8248], ["O", 0.4844, 0.4937, 0.6288], ["Sn", 0.8601, 0.3484, 0.9346], ["Sn", 0.2489, 0.7635, 0.9307], ["O", 0.7331, 0.9517, 0.9038], ["Sn", 0.689, 0.8115, 0.7141], ["O", 0.8925, 0.2562, 0.7209], ["O", 0.5195, 0.4489, 0.8331], ["O", 0.0137, 0.001, 0.6312], ["O", 0.3595, 0.8438, 0.7133], ["O", 0.8163, 0.6656, 0.9622], ["O", 0.5421, 0.6362, 0.9188], ["Sn", 0.1611, 0.9535, 0.8139], ["O", 0.0389, 0.033, 0.9034], ["O", 0.1682, 0.7845, 0.7949], ["O", 0.1586, 0.3257, 0.6308], ["O", 0.3106, 0.129, 0.8333], ["Sn", 0.7933, 0.9273, 0.8211], ["O", 0.0433, 0.4509, 0.7989], ["O", 0.6711, 0.3306, 0.9648], ["Sn", 0.9148, 0.1016, 0.8822], ["O", 0.9813, 0.4988, 0.6295], ["O", 0.4998, 0.0473, 0.634], ["O", 0.0914, 0.8672, 0.7382]]}, "structure_after_r2scan": {"lattice_angstrom": [[9.228, 5.328, 0.0], [-9.228, 5.328, 0.0], [0.0, 0.0, 46.0]], "sites_fractional": [["Si", 0.9954, 0.4979, 0.5948], ["Si", 0.1628, 0.8299, 0.5951], ["Si", 0.9979, 0.9977, 0.5948], ["Si", 0.1635, 0.331, 0.596], ["Si", 0.3276, 0.6646, 0.5974], ["Si", 0.3326, 0.1663, 0.5961], ["Si", 0.496, 0.4968, 0.5952], ["Si", 0.6634, 0.8327, 0.5956], ["Si", 0.4988, 0.0055, 0.5986], ["Si", 0.6654, 0.3337, 0.5959], ["Si", 0.8286, 0.6639, 0.5933], ["Si", 0.8316, 0.1664, 0.5972], ["C", 0.1642, 0.6648, 0.5819], ["C", 0.3307, 0.9992, 0.5831], ["C", 0.1657, 0.1651, 0.5825], ["C", 0.3302, 0.4994, 0.5828], ["C", 0.4958, 0.8346, 0.5842], ["C", 0.4971, 0.3309, 0.582], ["C", 0.6621, 0.6647, 0.5814], ["C", 0.8316, 0.9996, 0.5826], ["C", 0.6659, 0.1668, 0.5829], ["C", 0.8302, 0.4987, 0.5814], ["C", 0.9968, 0.8314, 0.5814], ["C", 0.9977, 0.3316, 0.5824], ["Si", 0.1667, 0.6663, 0.541], ["Si", 0.3333, 0.0001, 0.5415], ["Si", 0.1668, 0.1665, 0.5411], ["Si", 0.3326, 0.5002, 0.5414], ["Si", 0.4988, 0.8339, 0.542], ["Si", 0.4993, 0.3324, 0.541], ["Si", 0.6655, 0.666, 0.5407], ["Si", 0.8329, 0.0001, 0.5413], ["Si", 0.6665, 0.1664, 0.5417], ["Si", 0.8326, 0.4993, 0.5406], ["Si", 0.9994, 0.833, 0.5406], ["Si", 0.9995, 0.3329, 0.5413], ["C", 0.1667, 0.5, 0.5274], ["C", 0.3333, 0.8333, 0.5274], ["C", 0.1667, 1.0, 0.5274], ["C", 0.3333, 0.3333, 0.5274], ["C", 0.5, 0.6667, 0.5274], ["C", 0.5, 0.1667, 0.5274], ["C", 0.6667, 0.5, 0.5274], ["C", 0.8333, 0.8333, 0.5274], ["C", 0.6667, 1.0, 0.5274], ["C", 0.8333, 0.3333, 0.5274], ["C", 0.0, 0.6667, 0.5274], ["C", 0.0, 0.1667, 0.5274], ["Si", 0.1667, 0.5, 0.4863], ["Si", 0.3333, 0.8333, 0.4863], ["Si", 0.1667, 1.0, 0.4863], ["Si", 0.3333, 0.3333, 0.4863], ["Si", 0.5, 0.6667, 0.4863], ["Si", 0.5, 0.1667, 0.4863], ["Si", 0.6667, 0.5, 0.4863], ["Si", 0.8333, 0.8333, 0.4863], ["Si", 0.6667, 1.0, 0.4863], ["Si", 0.8333, 0.3333, 0.4863], ["Si", 0.0, 0.6667, 0.4863], ["Si", 0.0, 0.1667, 0.4863], ["C", 0.1667, 0.6667, 0.4726], ["C", 0.3333, 0.0, 0.4726], ["C", 0.1667, 0.1667, 0.4726], ["C", 0.3333, 0.5, 0.4726], ["C", 0.5, 0.8333, 0.4726], ["C", 0.5, 0.3333, 0.4726], ["C", 0.6667, 0.6667, 0.4726], ["C", 0.8333, 0.0, 0.4726], ["C", 0.6667, 0.1667, 0.4726], ["C", 0.8333, 0.5, 0.4726], ["C", 0.0, 0.8333, 0.4726], ["C", 0.0, 0.3333, 0.4726], ["Si", 0.1667, 0.6667, 0.4315], ["Si", 0.3333, 0.0, 0.4315], ["Si", 0.1667, 0.1667, 0.4315], ["Si", 0.3333, 0.5, 0.4315], ["Si", 0.5, 0.8333, 0.4315], ["Si", 0.5, 0.3333, 0.4315], ["Si", 0.6667, 0.6667, 0.4315], ["Si", 0.8333, 0.0, 0.4315], ["Si", 0.6667, 0.1667, 0.4315], ["Si", 0.8333, 0.5, 0.4315], ["Si", 0.0, 0.8333, 0.4315], ["Si", 0.0, 0.3333, 0.4315], ["C", 1.0, 0.5, 0.418], ["C", 0.1667, 0.8333, 0.418], ["C", 0.0, 0.0, 0.418], ["C", 0.1667, 0.3333, 0.418], ["C", 0.3333, 0.6667, 0.418], ["C", 0.3333, 0.1667, 0.418], ["C", 0.5, 0.5, 0.418], ["C", 0.6667, 0.8333, 0.418], ["C", 0.5, 1.0, 0.418], ["C", 0.6667, 0.3333, 0.418], ["C", 0.8333, 0.6667, 0.418], ["C", 0.8333, 0.1667, 0.418], ["Si", 1.0, 0.5, 0.3768], ["Si", 0.1667, 0.8333, 0.3768], ["Si", 0.0, 0.0, 0.3768], ["Si", 0.1667, 0.3333, 0.3768], ["Si", 0.3333, 0.6667, 0.3768], ["Si", 0.3333, 0.1667, 0.3768], ["Si", 0.5, 0.5, 0.3768], ["Si", 0.6667, 0.8333, 0.3768], ["Si", 0.5, 1.0, 0.3768], ["Si", 0.6667, 0.3333, 0.3768], ["Si", 0.8333, 0.6667, 0.3768], ["Si", 0.8333, 0.1667, 0.3768], ["C", 0.1667, 0.6667, 0.3631], ["C", 0.3333, 0.0, 0.3631], ["C", 0.1667, 0.1667, 0.3631], ["C", 0.3333, 0.5, 0.3631], ["C", 0.5, 0.8333, 0.3631], ["C", 0.5, 0.3333, 0.3631], ["C", 0.6667, 0.6667, 0.3631], ["C", 0.8333, 0.0, 0.3631], ["C", 0.6667, 0.1667, 0.3631], ["C", 0.8333, 0.5, 0.3631], ["C", 0.0, 0.8333, 0.3631], ["C", 0.0, 0.3333, 0.3631], ["H", 0.1667, 0.6667, 0.3398], ["H", 0.3333, 0.0, 0.3398], ["H", 0.1667, 0.1667, 0.3398], ["H", 0.3333, 0.5, 0.3398], ["H", 0.5, 0.8333, 0.3398], ["H", 0.5, 0.3333, 0.3398], ["H", 0.6667, 0.6667, 0.3398], ["H", 0.8333, 0.0, 0.3398], ["H", 0.6667, 0.1667, 0.3398], ["H", 0.8333, 0.5, 0.3398], ["H", 0.0, 0.8333, 0.3398], ["H", 0.0, 0.3333, 0.3398], ["Si", 0.0022, 0.498, 0.9989], ["Si", 0.1693, 0.8314, 0.9986], ["Si", 0.0075, 0.0038, 0.9983], ["Si", 0.1712, 0.3338, 0.0003], ["Si", 0.3354, 0.6683, 0.0008], ["Si", 0.3377, 0.1713, 0.002], ["Si", 0.5038, 0.5016, 0.0016], ["Si", 0.6683, 0.836, 0.9994], ["Si", 0.5, 0.0024, 0.0007], ["Si", 0.6704, 0.334, 0.0005], ["Si", 0.8317, 0.6663, 0.9974], ["Si", 0.8354, 0.1663, 0.9995], ["C", 0.1675, 0.6657, 0.0132], ["C", 0.3333, 0.0005, 0.0135], ["C", 0.1697, 0.1682, 0.0143], ["C", 0.3356, 0.5018, 0.0141], ["C", 0.5013, 0.8358, 0.0136], ["C", 0.5053, 0.3355, 0.0147], ["C", 0.6694, 0.67, 0.0134], ["C", 0.8377, 0.0011, 0.0125], ["C", 0.6691, 0.1666, 0.0138], ["C", 0.8365, 0.5019, 0.0126], ["C", 0.0016, 0.833, 0.0115], ["C", 0.002, 0.332, 0.013], ["Si", 0.1662, 0.6663, 0.0544], ["Si", 0.3329, 0.9996, 0.0547], ["Si", 0.1667, 0.1666, 0.0549], ["Si", 0.3334, 0.5003, 0.0549], ["Si", 0.5002, 0.8338, 0.0546], ["Si", 0.5013, 0.3338, 0.0552], ["Si", 0.6677, 0.6677, 0.0544], ["Si", 0.8344, 0.0002, 0.0541], ["Si", 0.6672, 0.1665, 0.0547], ["Si", 0.834, 0.5007, 0.054], ["Si", 1.0, 0.8329, 0.0535], ["Si", 0.0001, 0.3327, 0.0543], ["C", 0.1667, 0.5, 0.0683], ["C", 0.3333, 0.8333, 0.0683], ["C", 0.1667, 1.0, 0.0683], ["C", 0.3333, 0.3333, 0.0683], ["C", 0.5, 0.6667, 0.0683], ["C", 0.5, 0.1667, 0.0683], ["C", 0.6667, 0.5, 0.0683], ["C", 0.8333, 0.8333, 0.0683], ["C", 0.6667, 1.0, 0.0683], ["C", 0.8333, 0.3333, 0.0683], ["C", 0.0, 0.6667, 0.0683], ["C", 0.0, 0.1667, 0.0683], ["Si", 0.1667, 0.5, 0.1095], ["Si", 0.3333, 0.8333, 0.1095], ["Si", 0.1667, 1.0, 0.1095], ["Si", 0.3333, 0.3333, 0.1095], ["Si", 0.5, 0.6667, 0.1095], ["Si", 0.5, 0.1667, 0.1095], ["Si", 0.6667, 0.5, 0.1095], ["Si", 0.8333, 0.8333, 0.1095], ["Si", 0.6667, 1.0, 0.1095], ["Si", 0.8333, 0.3333, 0.1095], ["Si", 0.0, 0.6667, 0.1095], ["Si", 0.0, 0.1667, 0.1095], ["C", 0.1667, 0.6667, 0.1232], ["C", 0.3333, 0.0, 0.1232], ["C", 0.1667, 0.1667, 0.1232], ["C", 0.3333, 0.5, 0.1232], ["C", 0.5, 0.8333, 0.1232], ["C", 0.5, 0.3333, 0.1232], ["C", 0.6667, 0.6667, 0.1232], ["C", 0.8333, 0.0, 0.1232], ["C", 0.6667, 0.1667, 0.1232], ["C", 0.8333, 0.5, 0.1232], ["C", 0.0, 0.8333, 0.1232], ["C", 0.0, 0.3333, 0.1232], ["Si", 0.1667, 0.6667, 0.1642], ["Si", 0.3333, 0.0, 0.1642], ["Si", 0.1667, 0.1667, 0.1642], ["Si", 0.3333, 0.5, 0.1642], ["Si", 0.5, 0.8333, 0.1642], ["Si", 0.5, 0.3333, 0.1642], ["Si", 0.6667, 0.6667, 0.1642], ["Si", 0.8333, 0.0, 0.1642], ["Si", 0.6667, 0.1667, 0.1642], ["Si", 0.8333, 0.5, 0.1642], ["Si", 0.0, 0.8333, 0.1642], ["Si", 0.0, 0.3333, 0.1642], ["C", 1.0, 0.5, 0.1778], ["C", 0.1667, 0.8333, 0.1778], ["C", 0.0, 0.0, 0.1778], ["C", 0.1667, 0.3333, 0.1778], ["C", 0.3333, 0.6667, 0.1778], ["C", 0.3333, 0.1667, 0.1778], ["C", 0.5, 0.5, 0.1778], ["C", 0.6667, 0.8333, 0.1778], ["C", 0.5, 1.0, 0.1778], ["C", 0.6667, 0.3333, 0.1778], ["C", 0.8333, 0.6667, 0.1778], ["C", 0.8333, 0.1667, 0.1778], ["Si", 1.0, 0.5, 0.2189], ["Si", 0.1667, 0.8333, 0.2189], ["Si", 0.0, 0.0, 0.2189], ["Si", 0.1667, 0.3333, 0.2189], ["Si", 0.3333, 0.6667, 0.2189], ["Si", 0.3333, 0.1667, 0.2189], ["Si", 0.5, 0.5, 0.2189], ["Si", 0.6667, 0.8333, 0.2189], ["Si", 0.5, 1.0, 0.2189], ["Si", 0.6667, 0.3333, 0.2189], ["Si", 0.8333, 0.6667, 0.2189], ["Si", 0.8333, 0.1667, 0.2189], ["C", 0.1667, 0.6667, 0.2327], ["C", 0.3333, 0.0, 0.2327], ["C", 0.1667, 0.1667, 0.2327], ["C", 0.3333, 0.5, 0.2327], ["C", 0.5, 0.8333, 0.2327], ["C", 0.5, 0.3333, 0.2327], ["C", 0.6667, 0.6667, 0.2327], ["C", 0.8333, 0.0, 0.2327], ["C", 0.6667, 0.1667, 0.2327], ["C", 0.8333, 0.5, 0.2327], ["C", 0.0, 0.8333, 0.2327], ["C", 0.0, 0.3333, 0.2327], ["H", 0.1667, 0.6667, 0.2559], ["H", 0.3333, 0.0, 0.2559], ["H", 0.1667, 0.1667, 0.2559], ["H", 0.3333, 0.5, 0.2559], ["H", 0.5, 0.8333, 0.2559], ["H", 0.5, 0.3333, 0.2559], ["H", 0.6667, 0.6667, 0.2559], ["H", 0.8333, 0.0, 0.2559], ["H", 0.6667, 0.1667, 0.2559], ["H", 0.8333, 0.5, 0.2559], ["H", 0.0, 0.8333, 0.2559], ["H", 0.0, 0.3333, 0.2559], ["O", 0.0072, 0.4877, 0.9635], ["Sn", 0.4044, 0.264, 0.7888], ["Sn", 0.2461, 0.5121, 0.7742], ["O", 0.1888, 0.3349, 0.9646], ["Sn", 0.186, 0.4247, 0.8834], ["O", 0.4346, 0.2922, 0.7428], ["Sn", 0.7121, 0.5591, 0.9263], ["O", 0.8276, 0.4725, 0.726], ["O", 0.0504, 0.4043, 0.6835], ["O", 0.7027, 0.6894, 0.8053], ["O", 0.3987, 0.6708, 0.7968], ["O", 0.0666, 0.6951, 0.6808], ["O", 0.9219, 0.9435, 0.855], ["Sn", 0.6405, 0.6602, 0.6525], ["O", 0.6764, 0.1898, 0.6849], ["O", 0.6309, 0.5938, 0.7364], ["O", 0.6649, 0.3434, 0.6311], ["O", 0.46, 0.8478, 0.9132], ["Sn", 0.9998, 0.8314, 0.8862], ["O", 0.6138, 0.7949, 0.8447], ["O", 0.1137, 0.1955, 0.7497], ["Sn", 0.5401, 0.9732, 0.7069], ["O", 0.9754, 0.2829, 0.9053], ["Sn", 0.1881, 0.1392, 0.9356], ["O", 0.5992, 0.8723, 0.7396], ["O", 0.3869, 0.5687, 0.8637], ["O", 0.5681, 0.3628, 0.6914], ["O", 0.8221, 0.6687, 0.6298], ["O", 0.0054, 0.1349, 0.6838], ["Sn", 0.6311, 0.312, 0.7321], ["O", 0.3193, 0.3936, 0.795], ["O", 0.8003, 0.1281, 0.8497], ["Sn", 0.7295, 0.5084, 0.8066], ["O", 0.2643, 0.3319, 0.912], ["O", 0.2353, 0.5678, 0.9153], ["O", 0.1354, 0.564, 0.746], ["O", 0.1477, 0.8165, 0.6305], ["O", 0.0004, 0.9381, 0.7974], ["O", 0.2601, 0.051, 0.7724], ["Sn", 0.4825, 0.5887, 0.8238], ["O", 0.1319, 0.9797, 0.6799], ["O", 0.411, 0.0635, 0.6946], ["Sn", 0.6464, 0.9864, 0.9391], ["O", 0.5429, 0.3739, 0.9157], ["O", 0.6675, 0.1663, 0.9188], ["O", 0.8507, 0.4533, 0.8314], ["O", 0.5229, 0.6362, 0.6879], ["O", 0.8264, 0.1639, 0.9629], ["O", 0.9254, 0.6319, 0.7879], ["Sn", 0.1391, 0.5782, 0.6582], ["O", 0.8086, 0.0562, 0.7943], ["Sn", 0.1107, 0.3056, 0.7148], ["Sn", 0.5256, 0.2013, 0.6588], ["Sn", 0.9889, 0.8107, 0.655], ["O", 0.1798, 0.8275, 0.9631], ["Sn", 0.3551, 0.5039, 0.9416], ["O", 0.2961, 0.4697, 0.7336], ["O", 0.8657, 0.9269, 0.7404], ["O", 0.3136, 0.6557, 0.6336], ["O", 0.3137, 0.067, 0.9173], ["O", 0.5038, 0.4989, 0.9664], ["O", 0.6646, 0.8264, 0.6309], ["O", 0.6283, 0.3388, 0.7795], ["Sn", 0.1679, 0.1707, 0.6565], ["O", 0.7933, 0.7064, 0.8936], ["O", 0.3367, 0.666, 0.9645], ["O", 0.0562, 0.7962, 0.8449], ["Sn", 0.558, 0.7572, 0.8872], ["Sn", 0.4552, 0.4489, 0.7132], ["O", 0.8516, 0.4931, 0.9138], ["Sn", 0.7777, 0.0614, 0.7527], ["Sn", 0.5048, 0.196, 0.9354], ["Sn", 0.0648, 0.9958, 0.756], ["O", 0.0849, 0.505, 0.8568], ["O", 0.35, 0.1883, 0.9664], ["Sn", 0.9865, 0.6125, 0.7489], ["O", 0.2782, 0.3146, 0.6887], ["O", 0.8356, 0.1623, 0.6324], ["Sn", 0.8456, 0.1711, 0.6747], ["O", 0.0274, 0.0212, 0.9631], ["O", 0.6631, 0.8456, 0.964], ["O", 0.1333, 0.7689, 0.8999], ["O", 0.3368, 0.1741, 0.6337], ["O", 0.6132, 0.1178, 0.742], ["O", 0.8121, 0.7588, 0.6808], ["O", 0.703, 0.9561, 0.6886], ["Sn", 0.947, 0.3139, 0.8343], ["O", 0.0881, 0.2583, 0.8549], ["O", 0.4979, 0.0094, 0.9642], ["Sn", 0.2212, 0.8797, 0.7011], ["Sn", 0.0625, 0.6245, 0.8256], ["O", 0.4979, 0.4937, 0.6309], ["Sn", 0.8638, 0.3426, 0.935], ["Sn", 0.2524, 0.7572, 0.9312], ["O", 0.7341, 0.9466, 0.9028], ["Sn", 0.6969, 0.7804, 0.7156], ["O", 0.8923, 0.2211, 0.7246], ["O", 0.536, 0.4292, 0.8249], ["O", 0.0121, 0.9931, 0.6313], ["O", 0.346, 0.7936, 0.7035], ["O", 0.8193, 0.663, 0.9622], ["O", 0.5419, 0.6247, 0.918], ["Sn", 0.1885, 0.9489, 0.8138], ["O", 0.0435, 0.0278, 0.903], ["O", 0.2124, 0.7826, 0.802], ["O", 0.161, 0.3202, 0.6315], ["O", 0.3427, 0.1398, 0.8252], ["Sn", 0.8062, 0.8989, 0.8195], ["O", 0.0605, 0.4427, 0.8001], ["O", 0.6732, 0.3276, 0.9646], ["Sn", 0.917, 0.0959, 0.8819], ["O", 0.9838, 0.4962, 0.63], ["O", 0.4979, 0.028, 0.6339], ["O", 0.0794, 0.8249, 0.7352]]}, "definitions": "The barrier for holes is the channel's valence edge less the insulator's, and that for electrons is the insulator's conduction edge less the channel's. By our own rule, the glass's valence edge passes over one filled level for every 20 anions, which in oxides usually puts it 0.2 to 0.7 eV under the highest, and with nitrogen can put it further. Its conduction edge passes over up to as many empty levels that are spread over fewer than ten atoms.", "run_times": ["r²SCAN and HSE06 on the channel's crystal (8 atoms): 8 s on 16 vCPUs (Intel Xeon).", "melt, quench and vibrations of the glass with PET-MAD, 6 runs (111 atoms): 838 to 2,584 s each on 4 vCPUs (AMD EPYC, Intel Xeon).", "r²SCAN relaxation of the glass in the DFT code, 6 runs (111 atoms): 96 to 337 s each on 16 vCPUs (AMD EPYC).", "levels of the glass in the DFT code, once with HSE06 and twice with dielectric-dependent PBE0, 6 runs (111 atoms): 281 to 1,157 s each on 16 vCPUs (AMD EPYC, Intel Xeon).", "melt and quench of the insulator on the channel with PET-MAD, 10 runs (282 atoms): 877 to 2,039 s each on 16 vCPUs (AMD EPYC, Intel Xeon).", "r²SCAN relaxation of the stack in the DFT code, 10 runs (378 atoms): 220 to 1,164 s each on 16 vCPUs (AMD EPYC, Intel Xeon)."]}